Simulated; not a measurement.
{"material": "Cu(001) on YPO₄(100) (zircon structure)", "family": "metal films on oxides and halides", "design": {"metal": "Cu(001)", "substrate": "YPO4(100)"}, "interface": "Cu(001) on YPO₄(100) (zircon structure)", "metal_structure": "fcc", "model": "A clean film on a clean face, at 0 K. It is strained to a common cell with at least six of its atoms to a layer, and never to a smaller one or a multiple of that, even where the two lattices match, so it usually meets the face at many different sites. The work of adhesion is the work to part them, or twice the metal's surface energy if that is less. The contact angle follows from it by the Young–Dupré equation.", "method": "r²SCAN+rVV10 with PAW at 450 eV, in the DFT code. The learned potential PET-MAD searched for the face's reconstruction and the film's placing, and DFT relaxed the lowest that it found, with the ceramic's lower half held and the film's outer layers rigid. There is no dipole correction. Each material's crystal and surface energy, and an insulator's band edges, were calculated once beforehand, and aren't among this design's timed runs.", "check_against_measurements": {"summary": "The work of adhesion was compared with published wetting, mostly read at second hand (Harding 1970, Ogino 1973, Li 1992, Gladkikh 2015, and others). Nearly all is of liquid drops, whose works were divided by 0.78, the median ratio of the liquids' measured tensions to the calculated surface energies. On 46 pairs, changes were 0.73 J/m² off, against 0.84 for predicting none, but changes of substrate alone were no better than predicting none, and Fe, Co and Ni on silica came out about 1 J/m² too low. So the least change is supported only for a change of metal. A single contact angle, fitted to all pairs, does better, at 0.60. Pairs that reacted in the laboratory were left out, though some are allowed here, such as Ti on MgO. The angle was not scored, and the height and the barrier are unchecked. Three pairs that were found later, on Y₂O₃ and BaTiO₃, were missed by 0.4 to 0.6 J/m², and leave those figures nearly as they are. Only 16 of the listed crystals were compared, so the rest are unchecked, as are films of Sb, Bi and compounds.", "properties": {"work of adhesion": {"bar": "missed, with an error in a change of 0.73 J/m² where at most 0.45 was allowed, and 73% of signs right where 80% were needed", "least_change_taken_as_resolved": "0.8 J/m²"}}, "failed": {"a work of adhesion's change between two substrates": "an error in a change of 0.68 J/m², against a bar of 0.45 and 0.60 for predicting no change"}}, "work_of_adhesion_J_per_m2": 0.8, "work_to_part_J_per_m2": 0.8, "work_to_part_before_sides_relax_J_per_m2": 0.97, "work_to_part_by_PET_MAD_J_per_m2": 0.56, "given_back_as_sides_relax_J_per_m2": {"film": 0.02, "ceramic": 0.14}, "contact_angle_degrees": 127, "metal_surface_energy_J_per_m2": 2.02, "ceramic_surface_energy_mean_of_both_faces_J_per_m2": 0.93, "first_layer_above_highest_ceramic_atom_angstrom": 1.9, "first_layer_to_nearest_ceramic_atom": {"Cu–O": {"least_angstrom": 2.0, "mean_angstrom": 2.69, "film_atoms": 19, "film_atoms_near_the_least": 6, "near_means_within_angstrom": 0.35}, "Cu–P": {"least_angstrom": 3.11, "mean_angstrom": 3.66, "film_atoms": 19, "film_atoms_near_the_least": 4, "near_means_within_angstrom": 0.35}, "Cu–Y": {"least_angstrom": 3.16, "mean_angstrom": 3.6, "film_atoms": 19, "film_atoms_near_the_least": 6, "near_means_within_angstrom": 0.35}}, "in_the_top_angstrom_of_a_cell_of_the_bare_face": "2 O", "area_angstrom2": 124.2, "film_principal_strains": [0.0243, 0.0063], "angle_as_laid_between_film_shortest_in_plane_bond_and_face_shortest_repeat_degrees": 8.1, "k_mesh": [3, 2, 1], "electron_barrier_with_HSE06_edges_eV": 3.43, "ceramic_HSE06_gap_on_its_mesh_eV": 7.91, "barrier_range_over_the_middle_atoms_eV": 0.16, "barrier_definition": "The bulk's HSE06 conduction edge, lined up on the electrostatic potential at the slab's middle atoms, less the slab's r²SCAN+rVV10 Fermi level. The range is the span of those atoms' line-ups. That span is between single sites of a thin, relaxed slab, and isn't the mean's error. In 173 test designs the innermost atoms alone moved the mean by at most about 0.25 eV.", "bulk_HSE06_and_r2SCAN_edges_seconds_on_16_CPUs": 46, "crystals": ["YPO₄ is indexed in I41/amd, with a = 6.876 Å, c = 6.019 Å, as DFT relaxed it. It started from the Crystallography Open Database's entry 1530427, which PET-MAD relaxed first."], "structure_relaxed_by_PET_MAD": {"cell_angstrom": [[6.019, 6.876, 0.0], [-12.038, 6.876, 0.0], [0.0, 0.0, 27.485]], "elements": ["O", "O", "O", "O", "O", "O", "P", "P", "P", "O", "O", "O", "O", "O", "O", "O", "O", "O", "Y", "Y", "Y", "Y", "Y", "Y", "P", "P", "P", "O", "O", "O", "O", "O", "O", "O", "O", "O", "O", "O", "O", "O", "O", "O", "P", "P", "P", "O", "O", "O", "O", "O", "O", "O", "O", "O", "Y", "Y", "Y", "Y", "Y", "Y", "P", "P", "P", "O", "O", "O", "O", "O", "O", "O", "O", "O", "O", "O", "O", "O", "O", "O", "P", "P", "P", "O", "O", "O", "O", "O", "O", "O", "O", "O", "Y", "Y", "Y", "Y", "Y", "Y", "P", "P", "P", "O", "O", "O", "O", "O", "O", "O", "O", "O", "Cu", "Cu", "Cu", "Cu", "Cu", "Cu", "Cu", "Cu", "Cu", "Cu", "Cu", "Cu", "Cu", "Cu", "Cu", "Cu", "Cu", "Cu", "Cu", "Cu", "Cu", "Cu", "Cu", "Cu", "Cu", "Cu", "Cu", "Cu", "Cu", "Cu", "Cu", "Cu", "Cu", "Cu", "Cu", "Cu", "Cu", "Cu", "Cu", "Cu", "Cu", "Cu", "Cu", "Cu", "Cu", "Cu", "Cu", "Cu", "Cu", "Cu", "Cu", "Cu", "Cu", "Cu", "Cu", "Cu", "Cu", "Cu", "Cu", "Cu", "Cu", "Cu", "Cu", "Cu", "Cu", "Cu", "Cu", "Cu", "Cu", "Cu", "Cu", "Cu", "Cu", "Cu", "Cu", "Cu"], "positions_angstrom": [[-2.498, 10.314, 5.5], [-8.517, 10.314, 5.5], [-2.498, 3.437, 5.5], [-2.018, 6.876, 5.5], [-8.037, 6.876, 5.5], [4.0, 6.876, 5.5], [-1.488, 10.315, 6.621], [-7.507, 10.315, 6.621], [-1.488, 3.439, 6.621], [-4.031, 8.064, 6.608], [-10.05, 8.064, 6.608], [1.987, 8.064, 6.608], [-0.482, 9.127, 6.607], [-6.501, 9.127, 6.607], [-0.482, 2.251, 6.607], [-6.502, 4.627, 6.606], [-6.502, 11.503, 6.606], [-0.484, 4.627, 6.606], [-4.421, 10.315, 6.745], [1.598, 3.438, 6.745], [-4.421, 3.438, 6.745], [-6.113, 6.877, 6.743], [5.924, 6.877, 6.743], [-0.094, 6.877, 6.743], [-3.027, 6.876, 6.622], [-9.046, 6.876, 6.622], [2.992, 6.876, 6.622], [-4.032, 12.565, 6.609], [1.987, 5.688, 6.609], [-4.032, 5.688, 6.609], [-2.133, 6.876, 7.91], [-8.152, 6.876, 7.91], [3.885, 6.876, 7.91], [-2.38, 10.314, 7.911], [-8.399, 10.314, 7.911], [-2.38, 3.438, 7.911], [-5.48, 6.876, 8.936], [-11.499, 6.876, 8.936], [0.538, 6.876, 8.936], [-5.053, 10.316, 8.935], [0.966, 3.439, 8.935], [-5.053, 3.439, 8.935], [-4.514, 6.876, 10.14], [-10.533, 6.876, 10.14], [1.505, 6.876, 10.14], [-6.978, 4.644, 10.14], [-6.978, 11.52, 10.14], [-0.959, 4.644, 10.14], [-9.574, 5.671, 10.14], [2.463, 5.671, 10.14], [-3.556, 5.671, 10.14], [-3.556, 8.082, 10.14], [-9.574, 8.082, 10.14], [2.463, 8.082, 10.14], [-1.505, 6.876, 10.14], [-7.524, 6.876, 10.14], [4.514, 6.876, 10.14], [-3.009, 10.315, 10.14], [3.009, 3.438, 10.14], [-3.009, 3.438, 10.14], [-6.019, 10.315, 10.14], [-0.0, 3.438, 10.14], [-6.019, 3.438, 10.14], [-0.959, 9.109, 10.14], [-6.978, 9.109, 10.14], [-0.959, 2.233, 10.14], [-5.073, 10.309, 11.375], [0.959, 3.439, 11.362], [-5.06, 3.435, 11.36], [-5.46, 6.879, 11.374], [-11.491, 6.882, 11.36], [0.544, 6.874, 11.36], [-2.455, 10.3, 12.406], [-8.447, 10.289, 12.415], [-2.438, 3.445, 12.37], [-2.086, 6.885, 12.416], [-8.075, 6.887, 12.406], [3.949, 6.863, 12.363], [-1.461, 10.328, 13.58], [-7.512, 10.308, 13.638], [-1.466, 3.427, 13.562], [-3.988, 8.077, 13.678], [-10.017, 8.058, 13.611], [2.007, 8.077, 13.544], [-0.506, 9.118, 13.595], [-6.545, 9.105, 13.69], [-0.497, 2.23, 13.559], [-6.501, 4.642, 13.538], [-6.541, 11.505, 13.649], [-0.508, 4.633, 13.581], [-4.48, 10.313, 13.618], [1.535, 3.431, 13.576], [-4.469, 3.435, 13.566], [-6.051, 6.868, 13.615], [5.976, 6.87, 13.565], [-0.027, 6.871, 13.576], [-3.02, 6.874, 13.638], [-9.068, 6.843, 13.582], [2.973, 6.878, 13.552], [-4.033, 12.534, 13.525], [2.014, 5.674, 13.566], [-3.991, 5.676, 13.656], [-2.031, 6.856, 14.821], [-8.159, 6.761, 14.816], [3.931, 6.903, 14.745], [-2.373, 10.383, 14.814], [-8.501, 10.338, 14.821], [-2.424, 3.403, 14.756], [-3.42, 13.36, 16.639], [-3.093, 15.914, 16.694], [-0.842, 13.064, 16.694], [-0.499, 15.583, 16.736], [-0.155, 18.115, 16.707], [1.283, 10.097, 16.755], [1.574, 12.62, 16.694], [1.904, 15.154, 16.72], [-3.771, 10.797, 16.701], [3.866, 9.764, 16.681], [4.17, 12.301, 16.684], [4.502, 14.813, 16.667], [-1.199, 10.489, 16.651], [-5.89, 13.765, 16.757], [6.437, 9.41, 16.709], [6.726, 11.928, 16.678], [7.019, 14.449, 16.716], [9.28, 11.546, 16.663], [3.559, 7.216, 16.684], [-4.796, 12.306, 18.424], [-4.488, 14.84, 18.422], [-2.303, 11.929, 18.408], [-1.994, 14.473, 18.415], [-1.658, 17.008, 18.422], [-0.128, 9.017, 18.416], [0.188, 11.555, 18.42], [0.536, 14.087, 18.451], [0.88, 16.643, 18.455], [2.465, 8.659, 18.418], [2.761, 11.209, 18.417], [3.07, 13.727, 18.417], [3.404, 16.252, 18.41], [4.664, 5.772, 18.414], [4.966, 8.326, 18.418], [5.284, 10.852, 18.408], [5.606, 13.366, 18.42], [7.844, 10.495, 18.422], [8.171, 13.002, 18.404], [-3.413, 13.378, 20.205], [-3.096, 15.911, 20.205], [-0.878, 13.016, 20.205], [-0.562, 15.549, 20.205], [-0.245, 18.082, 20.205], [1.339, 10.12, 20.205], [1.656, 12.654, 20.205], [1.973, 15.187, 20.205], [-3.73, 10.844, 20.205], [3.873, 9.758, 20.205], [4.19, 12.292, 20.205], [4.507, 14.825, 20.205], [-1.195, 10.482, 20.205], [-5.947, 13.74, 20.205], [6.408, 9.397, 20.205], [6.724, 11.93, 20.205], [7.041, 14.463, 20.205], [9.258, 11.568, 20.205], [3.556, 7.225, 20.205], [-4.838, 12.292, 21.985], [-4.522, 14.825, 21.985], [-2.304, 11.93, 21.985], [-1.987, 14.463, 21.985], [-1.67, 16.997, 21.985], [-0.087, 9.035, 21.985], [0.23, 11.568, 21.985], [0.547, 14.101, 21.985], [0.864, 16.635, 21.985], [2.448, 8.673, 21.985], [2.764, 11.206, 21.985], [3.081, 13.74, 21.985], [3.398, 16.273, 21.985], [4.665, 5.777, 21.985], [4.982, 8.311, 21.985], [5.299, 10.844, 21.985], [5.616, 13.378, 21.985], [7.833, 10.482, 21.985], [8.15, 13.016, 21.985]]}, "structure_relaxed_by_DFT": {"cell_angstrom": [[6.019, 6.876, 0.0], [-12.038, 6.876, 0.0], [0.0, 0.0, 27.485]], "elements": ["O", "O", "O", "O", "O", "O", "P", "P", "P", "O", "O", "O", "O", "O", "O", "O", "O", "O", "Y", "Y", "Y", "Y", "Y", "Y", "P", "P", "P", "O", "O", "O", "O", "O", "O", "O", "O", "O", "O", "O", "O", "O", "O", "O", "P", "P", "P", "O", "O", "O", "O", "O", "O", "O", "O", "O", "Y", "Y", "Y", "Y", "Y", "Y", "P", "P", "P", "O", "O", "O", "O", "O", "O", "O", "O", "O", "O", "O", "O", "O", "O", "O", "P", "P", "P", "O", "O", "O", "O", "O", "O", "O", "O", "O", "Y", "Y", "Y", "Y", "Y", "Y", "P", "P", "P", "O", "O", "O", "O", "O", "O", "O", "O", "O", "Cu", "Cu", "Cu", "Cu", "Cu", "Cu", "Cu", "Cu", "Cu", "Cu", "Cu", "Cu", "Cu", "Cu", "Cu", "Cu", "Cu", "Cu", "Cu", "Cu", "Cu", "Cu", "Cu", "Cu", "Cu", "Cu", "Cu", "Cu", "Cu", "Cu", "Cu", "Cu", "Cu", "Cu", "Cu", "Cu", "Cu", "Cu", "Cu", "Cu", "Cu", "Cu", "Cu", "Cu", "Cu", "Cu", "Cu", "Cu", "Cu", "Cu", "Cu", "Cu", "Cu", "Cu", "Cu", "Cu", "Cu", "Cu", "Cu", "Cu", "Cu", "Cu", "Cu", "Cu", "Cu", "Cu", "Cu", "Cu", "Cu", "Cu", "Cu", "Cu", "Cu", "Cu", "Cu", "Cu"], "positions_angstrom": [[-2.498, 10.314, 5.5], [-8.517, 10.314, 5.5], [-2.498, 3.437, 5.5], [-2.018, 6.876, 5.5], [-8.037, 6.876, 5.5], [4.0, 6.876, 5.5], [-1.488, 10.315, 6.621], [-7.507, 10.315, 6.621], [-1.488, 3.439, 6.621], [-4.031, 8.064, 6.608], [-10.05, 8.064, 6.608], [1.987, 8.064, 6.608], [-0.482, 9.127, 6.607], [-6.501, 9.127, 6.607], [-0.482, 2.251, 6.607], [-6.502, 4.627, 6.606], [-6.502, 11.503, 6.606], [-0.484, 4.627, 6.606], [-4.421, 10.315, 6.745], [1.598, 3.438, 6.745], [-4.421, 3.438, 6.745], [-6.113, 6.877, 6.743], [5.924, 6.877, 6.743], [-0.094, 6.877, 6.743], [-3.027, 6.876, 6.622], [-9.046, 6.876, 6.622], [2.992, 6.876, 6.622], [-4.032, 12.565, 6.609], [1.987, 5.688, 6.609], [-4.032, 5.688, 6.609], [-2.133, 6.876, 7.91], [-8.152, 6.876, 7.91], [3.885, 6.876, 7.91], [-2.38, 10.314, 7.911], [-8.399, 10.314, 7.911], [-2.38, 3.438, 7.911], [-5.48, 6.876, 8.936], [-11.499, 6.876, 8.936], [0.538, 6.876, 8.936], [-5.053, 10.316, 8.935], [0.966, 3.439, 8.935], [-5.053, 3.439, 8.935], [-4.514, 6.876, 10.14], [-10.533, 6.876, 10.14], [1.505, 6.876, 10.14], [-6.978, 4.644, 10.14], [-6.978, 11.52, 10.14], [-0.959, 4.644, 10.14], [-9.574, 5.671, 10.14], [2.463, 5.671, 10.14], [-3.556, 5.671, 10.14], [-3.556, 8.082, 10.14], [-9.574, 8.082, 10.14], [2.463, 8.082, 10.14], [-1.505, 6.876, 10.14], [-7.524, 6.876, 10.14], [4.514, 6.876, 10.14], [-3.009, 10.315, 10.14], [3.009, 3.438, 10.14], [-3.009, 3.438, 10.14], [-6.019, 10.315, 10.14], [0.0, 3.438, 10.14], [-6.019, 3.438, 10.14], [-0.959, 9.109, 10.14], [-6.978, 9.109, 10.14], [-0.959, 2.233, 10.14], [-5.063, 10.308, 11.355], [0.967, 3.439, 11.345], [-5.052, 3.436, 11.344], [-5.469, 6.881, 11.356], [-11.498, 6.88, 11.345], [0.537, 6.875, 11.344], [-2.464, 10.305, 12.364], [-8.456, 10.297, 12.377], [-2.444, 3.449, 12.341], [-2.078, 6.885, 12.379], [-8.07, 6.884, 12.365], [3.954, 6.864, 12.334], [-1.464, 10.327, 13.538], [-7.512, 10.313, 13.596], [-1.466, 3.431, 13.53], [-3.99, 8.08, 13.63], [-10.016, 8.065, 13.556], [2.007, 8.077, 13.512], [-0.508, 9.118, 13.537], [-6.548, 9.106, 13.635], [-0.499, 2.233, 13.521], [-6.508, 4.644, 13.493], [-6.537, 11.507, 13.596], [-0.506, 4.636, 13.545], [-4.472, 10.315, 13.616], [1.54, 3.432, 13.591], [-4.469, 3.436, 13.592], [-6.062, 6.87, 13.615], [5.977, 6.873, 13.59], [-0.032, 6.878, 13.59], [-3.022, 6.878, 13.598], [-9.063, 6.852, 13.545], [2.973, 6.878, 13.52], [-4.024, 12.538, 13.492], [2.011, 5.674, 13.53], [-3.992, 5.68, 13.608], [-2.04, 6.86, 14.786], [-8.152, 6.794, 14.775], [3.928, 6.894, 14.714], [-2.373, 10.366, 14.773], [-8.494, 10.343, 14.783], [-2.422, 3.412, 14.725], [-3.436, 13.358, 16.642], [-3.112, 15.899, 16.671], [-0.833, 13.059, 16.689], [-0.5, 15.584, 16.718], [-0.159, 18.125, 16.702], [1.276, 10.098, 16.737], [1.574, 12.613, 16.696], [1.901, 15.158, 16.711], [-3.782, 10.808, 16.703], [3.86, 9.761, 16.652], [4.18, 12.305, 16.66], [4.513, 14.831, 16.641], [-1.183, 10.505, 16.628], [-5.885, 13.762, 16.744], [6.44, 9.402, 16.692], [6.73, 11.931, 16.679], [7.014, 14.459, 16.695], [9.272, 11.544, 16.639], [3.559, 7.216, 16.655], [-4.805, 12.307, 18.417], [-4.495, 14.842, 18.408], [-2.303, 11.931, 18.378], [-1.993, 14.474, 18.383], [-1.667, 17.005, 18.386], [-0.125, 9.017, 18.396], [0.191, 11.551, 18.408], [0.538, 14.089, 18.428], [0.871, 16.642, 18.432], [2.462, 8.661, 18.388], [2.767, 11.209, 18.388], [3.076, 13.731, 18.382], [3.404, 16.256, 18.377], [4.656, 5.772, 18.387], [4.963, 8.325, 18.386], [5.281, 10.848, 18.381], [5.606, 13.367, 18.393], [7.842, 10.496, 18.395], [8.171, 13.008, 18.379], [-3.414, 13.377, 20.152], [-3.097, 15.91, 20.152], [-0.88, 13.015, 20.152], [-0.563, 15.548, 20.152], [-0.246, 18.082, 20.152], [1.338, 10.12, 20.152], [1.655, 12.653, 20.152], [1.971, 15.186, 20.152], [-3.731, 10.843, 20.152], [3.872, 9.758, 20.152], [4.189, 12.291, 20.152], [4.506, 14.824, 20.152], [-1.196, 10.481, 20.152], [-5.948, 13.739, 20.152], [6.406, 9.396, 20.152], [6.723, 11.929, 20.152], [7.04, 14.462, 20.152], [9.257, 11.567, 20.152], [3.555, 7.224, 20.152], [-4.84, 12.291, 21.932], [-4.523, 14.824, 21.932], [-2.305, 11.929, 21.932], [-1.988, 14.462, 21.932], [-1.672, 16.996, 21.932], [-0.088, 9.034, 21.932], [0.229, 11.567, 21.932], [0.546, 14.1, 21.932], [0.863, 16.634, 21.932], [2.446, 8.672, 21.932], [2.763, 11.205, 21.932], [3.08, 13.739, 21.932], [3.397, 16.272, 21.932], [4.664, 5.776, 21.932], [4.981, 8.31, 21.932], [5.298, 10.843, 21.932], [5.614, 13.377, 21.932], [7.832, 10.481, 21.932], [8.148, 13.015, 21.932]]}, "run_times": ["search of a film's placings with PET-MAD (184 atoms): 200 s on 16 vCPUs (AMD EPYC).", "r²SCAN+rVV10 relaxation of a slab, 5 runs (76 to 184 atoms): 66 to 685 s each on 16 vCPUs (AMD EPYC, Intel Xeon).", "r²SCAN+rVV10 levels of a slab (184 atoms): 143 s on 16 vCPUs (AMD EPYC)."]}